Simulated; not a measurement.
{"formula": "MgZn2SeO6", "space_group": "C2/c", "property": "infrared spectrum", "method": {"name": "r²SCAN, from the harmonic vibrations at Γ and the Born charges", "program": "dft", "known_error": "In our tests of r²SCAN on 200 measured infrared and Raman lines of 41 crystals, half of the frequencies were within 1.6% and nine in ten within 7%, soft ones worst, but no intensity was compared with a measurement."}, "notes": ["By symmetry, the optical modes are 14Ag + 16Bg, seen in Raman spectra alone; and 13Au + 14Bu, seen in infrared spectra alone.", "Only a few kinds of bond are examined in naming a mode's motion, so it may also stretch others.", "The lines are at their harmonic, transverse frequencies. Stability away from Γ wasn't calculated. Intensities are areas, averaged over directions and for a mole of the formula as it's written. A relative one has the largest as 100, and is null where symmetry forbids the line. Brackets give the direction of the field that is absorbed. Only the main shares of the kinetic energy are given.", "The remaining notes are on the crystal's structure and ground state.", "The gap of an oxide of Zn, Cd, In or tetravalent Sn in r²SCAN is often half the real one."], "caution": "Some of these results are doubtful; see the notes after them.", "values": {"infrared_active_lines": 27, "strongest_line_cm-1": 464, "its_intensity_km_per_mol": 1115, "total_intensity_km_per_mol": 6116, "highest_polar_longitudinal_frequency_cm-1": 767, "lines": [{"frequency_cm-1": 100, "symmetry": "Bg", "relative_intensity": null, "raman_active": true, "kinetic_energy": "Zn 74%"}, {"frequency_cm-1": 110, "symmetry": "Bu (⊥ b)", "relative_intensity": 9, "raman_active": false, "kinetic_energy": "Zn 50%, O 36%"}, {"frequency_cm-1": 126, "symmetry": "Ag", "relative_intensity": null, "raman_active": true, "kinetic_energy": "Zn 88%"}, {"frequency_cm-1": 133, "symmetry": "Bu (⊥ b)", "relative_intensity": 11, "raman_active": false, "kinetic_energy": "Zn 45%, O 45%"}, {"frequency_cm-1": 146, "symmetry": "Bg", "relative_intensity": null, "raman_active": true, "kinetic_energy": "O 38%, Se 28%, Zn 28%"}, {"frequency_cm-1": 152, "symmetry": "Bg", "relative_intensity": null, "raman_active": true, "kinetic_energy": "Zn 77%"}, {"frequency_cm-1": 152, "symmetry": "Ag", "relative_intensity": null, "raman_active": true, "kinetic_energy": "Zn 74%, Se 20%"}, {"frequency_cm-1": 159, "symmetry": "Au (∥ b)", "relative_intensity": 2, "raman_active": false, "kinetic_energy": "Zn 87%"}, {"frequency_cm-1": 161, "symmetry": "Bg", "relative_intensity": null, "raman_active": true, "kinetic_energy": "O 48%, Zn 26%, Se 24%"}, {"frequency_cm-1": 179, "symmetry": "Ag", "relative_intensity": null, "raman_active": true, "kinetic_energy": "Zn 83%"}, {"frequency_cm-1": 188, "symmetry": "Bu (⊥ b)", "relative_intensity": 17, "raman_active": false, "kinetic_energy": "Zn 56%, O 22%, Mg 20%"}, {"frequency_cm-1": 191, "symmetry": "Au (∥ b)", "relative_intensity": 2, "raman_active": false, "kinetic_energy": "Zn 76%, O 23%"}, {"frequency_cm-1": 231, "symmetry": "Au (∥ b)", "relative_intensity": 7, "raman_active": false, "kinetic_energy": "Zn 52%, O 38%"}, {"frequency_cm-1": 236, "symmetry": "Bg", "relative_intensity": null, "raman_active": true, "kinetic_energy": "Mg 67%"}, {"frequency_cm-1": 255, "symmetry": "Ag", "relative_intensity": null, "raman_active": true, "kinetic_energy": "O 65%, Se 21%"}, {"frequency_cm-1": 256, "symmetry": "Bu (⊥ b)", "relative_intensity": 4, "raman_active": false, "kinetic_energy": "Mg 52%, Zn 21%, O 19%"}, {"frequency_cm-1": 262, "symmetry": "Bg", "relative_intensity": null, "raman_active": true, "kinetic_energy": "Zn 49%, O 21%, Se 19%"}, {"frequency_cm-1": 265, "symmetry": "Au (∥ b)", "relative_intensity": 3, "raman_active": false, "kinetic_energy": "O 52%, Zn 32%, Se 16%"}, {"frequency_cm-1": 267, "symmetry": "Ag", "relative_intensity": null, "raman_active": true, "kinetic_energy": "O 52%, Se 27%, Zn 16%"}, {"frequency_cm-1": 302, "symmetry": "Bu (⊥ b)", "relative_intensity": 0, "raman_active": false, "kinetic_energy": "O 60%, Se 19%"}, {"frequency_cm-1": 318, "symmetry": "Bg", "relative_intensity": null, "raman_active": true, "kinetic_energy": "O 69%, Se 17%"}, {"frequency_cm-1": 327, "symmetry": "Au (∥ b)", "relative_intensity": 14, "raman_active": false, "kinetic_energy": "O 82%, Mg 18%"}, {"frequency_cm-1": 353, "symmetry": "Bu (⊥ b)", "relative_intensity": 2, "raman_active": false, "kinetic_energy": "O 67%, Se 18%"}, {"frequency_cm-1": 369, "symmetry": "Ag", "relative_intensity": null, "raman_active": true, "kinetic_energy": "Mg 70%, O 19%"}, {"frequency_cm-1": 372, "symmetry": "Bg", "relative_intensity": null, "raman_active": true, "kinetic_energy": "O 66%, Mg 29%"}, {"frequency_cm-1": 375, "symmetry": "Bu (⊥ b)", "relative_intensity": 16, "raman_active": false, "kinetic_energy": "Mg 45%, O 36%"}, {"frequency_cm-1": 382, "symmetry": "Ag", "relative_intensity": null, "raman_active": true, "kinetic_energy": "O 96%"}, {"frequency_cm-1": 387, "symmetry": "Bg", "relative_intensity": null, "raman_active": true, "kinetic_energy": "O 63%, Se 25%"}, {"frequency_cm-1": 394, "symmetry": "Bu (⊥ b)", "relative_intensity": 14, "raman_active": false, "kinetic_energy": "O 49%, Zn 22%, Se 16%"}, {"frequency_cm-1": 414, "symmetry": "Au (∥ b)", "relative_intensity": 11, "raman_active": false, "kinetic_energy": "Se 39%, Mg 33%, O 23%"}, {"frequency_cm-1": 447, "symmetry": "Bg", "relative_intensity": null, "raman_active": true, "kinetic_energy": "Mg 53%, O 41%"}, {"frequency_cm-1": 459, "symmetry": "Au (∥ b)", "relative_intensity": 92, "raman_active": false, "kinetic_energy": "O 70%, Mg 20%"}, {"frequency_cm-1": 464, "symmetry": "Bu (⊥ b)", "relative_intensity": 100, "raman_active": false, "kinetic_energy": "O 68%, Se 29%", "motion": "stretches Se–O"}, {"frequency_cm-1": 470, "symmetry": "Au (∥ b)", "relative_intensity": 16, "raman_active": false, "kinetic_energy": "O 94%"}, {"frequency_cm-1": 477, "symmetry": "Ag", "relative_intensity": null, "raman_active": true, "kinetic_energy": "O 92%"}, {"frequency_cm-1": 487, "symmetry": "Ag", "relative_intensity": null, "raman_active": true, "kinetic_energy": "O 85%"}, {"frequency_cm-1": 500, "symmetry": "Bg", "relative_intensity": null, "raman_active": true, "kinetic_energy": "O 92%", "motion": "stretches Se–O"}, {"frequency_cm-1": 512, "symmetry": "Bg", "relative_intensity": null, "raman_active": true, "kinetic_energy": "O 76%, Se 22%", "motion": "stretches Se–O"}, {"frequency_cm-1": 512, "symmetry": "Bu (⊥ b)", "relative_intensity": 55, "raman_active": false, "kinetic_energy": "O 76%"}, {"frequency_cm-1": 521, "symmetry": "Au (∥ b)", "relative_intensity": 32, "raman_active": false, "kinetic_energy": "O 93%"}, {"frequency_cm-1": 529, "symmetry": "Ag", "relative_intensity": null, "raman_active": true, "kinetic_energy": "O 83%", "motion": "stretches Se–O"}, {"frequency_cm-1": 561, "symmetry": "Bg", "relative_intensity": null, "raman_active": true, "kinetic_energy": "O 76%, Se 17%"}, {"frequency_cm-1": 561, "symmetry": "Bu (⊥ b)", "relative_intensity": 66, "raman_active": false, "kinetic_energy": "O 81%"}, {"frequency_cm-1": 575, "symmetry": "Au (∥ b)", "relative_intensity": 4, "raman_active": false, "kinetic_energy": "O 96%"}, {"frequency_cm-1": 584, "symmetry": "Bu (⊥ b)", "relative_intensity": 35, "raman_active": false, "kinetic_energy": "O 90%", "motion": "stretches Se–O"}, {"frequency_cm-1": 594, "symmetry": "Ag", "relative_intensity": null, "raman_active": true, "kinetic_energy": "O 88%"}, {"frequency_cm-1": 610, "symmetry": "Bg", "relative_intensity": null, "raman_active": true, "kinetic_energy": "O 96%", "motion": "stretches Se–O"}, {"frequency_cm-1": 615, "symmetry": "Ag", "relative_intensity": null, "raman_active": true, "kinetic_energy": "O 94%", "motion": "stretches Se–O"}, {"frequency_cm-1": 623, "symmetry": "Bg", "relative_intensity": null, "raman_active": true, "kinetic_energy": "O 87%"}, {"frequency_cm-1": 633, "symmetry": "Au (∥ b)", "relative_intensity": 0, "raman_active": false, "kinetic_energy": "O 98%"}, {"frequency_cm-1": 654, "symmetry": "Ag", "relative_intensity": null, "raman_active": true, "kinetic_energy": "O 97%"}, {"frequency_cm-1": 657, "symmetry": "Bu (⊥ b)", "relative_intensity": 16, "raman_active": false, "kinetic_energy": "O 97%", "motion": "stretches Se–O"}, {"frequency_cm-1": 674, "symmetry": "Au (∥ b)", "relative_intensity": 2, "raman_active": false, "kinetic_energy": "O 95%", "motion": "stretches Se–O"}, {"frequency_cm-1": 710, "symmetry": "Bg", "relative_intensity": null, "raman_active": true, "kinetic_energy": "O 94%", "motion": "stretches Se–O"}, {"frequency_cm-1": 721, "symmetry": "Bu (⊥ b)", "relative_intensity": 14, "raman_active": false, "kinetic_energy": "O 96%", "motion": "stretches Se–O"}, {"frequency_cm-1": 727, "symmetry": "Au (∥ b)", "relative_intensity": 4, "raman_active": false, "kinetic_energy": "O 97%", "motion": "stretches Se–O"}, {"frequency_cm-1": 734, "symmetry": "Ag", "relative_intensity": null, "raman_active": true, "kinetic_energy": "O 98%", "motion": "stretches Se–O"}]}, "structure": {"cell": {"a": 9.366, "b": 8.776, "c": 5.181, "beta": 96.34}, "sites": [["Mg", "4e", 0, 0.0852, 0.25], ["Zn", "8f", 0.1819, 0.4014, 0.2884], ["Se", "4e", 0, 0.74, 0.25], ["O", "8f", 0.1013, 0.2454, 0.059], ["O", "8f", 0.1094, 0.1019, 0.6278], ["O", "8f", 0.1204, 0.3985, 0.6408]], "relaxed_in": "r²SCAN", "starting_structure": "a calculated one from the Alexandria database"}, "ground_state": {"method": "r²SCAN", "program": "dft", "energy_above_hull_meV_per_atom": 79, "magnetic_order": "none"}, "notes_on_the_results": {"notes": ["The second strongest line, at 459 cm⁻¹, is 92% as strong as the strongest, so a small error could make them change places.", "The Born charges, as means over directions and each element's atoms, are 2.06 for Mg, 2.23 for Zn, 4.82 for Se and −1.89 for O. A line's dipole needn't follow from the mean Born charges, since their principal values run from 1.51 to 2.41 for Mg and from −2.73 to −1.18 for O."]}, "run_times": {"this_property": ["r²SCAN DFPT Γ-point phonons, permittivity and Born charges with their ground state (20 atoms, 75 k-points, further k-points of its own for the field's response): 2.6 min on 16 vCPUs (Intel Xeon)."]}}